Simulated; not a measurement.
{"formula": "C12H10O2", "space_group": "P-1", "property": "electric field gradients and quadrupole couplings", "method": {"name": "r²SCAN+rVV10", "program": "dft", "known_error": "In our tests on 74 crystals, 83 quadrupole couplings of various elements lay typically 10% from the measured ones, and within 25% four times in five, though small ones can be far off."}, "notes": ["The gradients are for atoms at rest. Vzz is the tensor's principal value of largest size. A coupling is the size of eQVzz/h, for the isotope's tabulated quadrupole moment Q (Stone, IAEA, INDC(NDS)-0833, 2021). A site's number counts its element's sites in the structure's order.", "Our tests had no ²H. Where water or a CH₃, NH₃ or NH₄ group turns, a measured coupling is an average, and can be far smaller.", "The remaining notes are on the crystal's structure and ground state.", "In a crystal of molecules, the gap in r²SCAN+rVV10 was typically 35 to 45% narrower than by G₀W₀ in our tests."], "caution": "Some of these results are doubtful; see the notes after them.", "structure": {"cell": {"a": 6.522, "b": 7.251, "c": 9.47, "alpha": 95.62, "beta": 104, "gamma": 106.39}, "sites": [["C", "2i", 0.0239, 0.1024, 0.2353], ["C", "2i", 0.019, 0.1838, 0.3739], ["C", "2i", 0.0308, 0.6811, 0.3588], ["C", "2i", 0.0481, 0.6117, 0.2105], ["C", "2i", 0.1681, 0.0208, 0.8684], ["C", "2i", 0.176, 0.3769, 0.6238], ["C", "2i", 0.1873, 0.8635, 0.5969], ["C", "2i", 0.1928, 0.5124, 0.8708], ["C", "2i", 0.2284, 0.3179, 0.4854], ["C", "2i", 0.3267, 0.4961, 0.7615], ["C", "2i", 0.3712, 0.0647, 0.8353], ["C", "2i", 0.3814, 0.9847, 0.6992], ["H", "2i", 0.1085, 0.7369, 0.1586], ["H", "2i", 0.1677, 0.5307, 0.2181], ["H", "2i", 0.1832, 0.1409, 0.2106], ["H", "2i", 0.1615, 0.0854, 0.9747], ["H", "2i", 0.2072, 0.666, 0.8997], ["H", "2i", 0.2635, 0.4641, 0.972], ["H", "2i", 0.3015, 0.4446, 0.4389], ["H", "2i", 0.3561, 0.2447, 0.5078], ["H", "2i", 0.4641, 0.9837, 0.3311], ["H", "2i", 0.5205, 0.1619, 0.9153], ["O", "2i", 0.215, 0.7945, 0.4622], ["O", "2i", 0.4712, 0.4269, 0.212]], "relaxed_in": "r²SCAN+rVV10", "starting_structure": "a measured one from the Crystallography Open Database"}, "values": {"sites": {"C1": {"Vzz_1e21_V_per_m2": 2.83, "asymmetry": 0.15}, "C2": {"Vzz_1e21_V_per_m2": 2.2, "asymmetry": 0.37}, "C3": {"Vzz_1e21_V_per_m2": -4.14, "asymmetry": 0.17}, "C4": {"Vzz_1e21_V_per_m2": 0.9, "asymmetry": 0.92}, "C5": {"Vzz_1e21_V_per_m2": 2.69, "asymmetry": 0.13}, "C6": {"Vzz_1e21_V_per_m2": 1.41, "asymmetry": 0.55}, "C7": {"Vzz_1e21_V_per_m2": -3.74, "asymmetry": 0.7}, "C8": {"Vzz_1e21_V_per_m2": 0.88, "asymmetry": 0.61}, "C9": {"Vzz_1e21_V_per_m2": 0.85, "asymmetry": 0.95}, "C10": {"Vzz_1e21_V_per_m2": 4.55, "asymmetry": 0.11}, "C11": {"Vzz_1e21_V_per_m2": 2.97, "asymmetry": 0.07}, "C12": {"Vzz_1e21_V_per_m2": 2.43, "asymmetry": 0.3}, "H1": {"Vzz_1e21_V_per_m2": 2.75, "asymmetry": 0.03, "isotope": "2H", "quadrupole_coupling_size_MHz": 0.19, "highest_NQR_line_MHz": 0.144}, "H2": {"Vzz_1e21_V_per_m2": 2.6, "asymmetry": 0.02, "isotope": "2H", "quadrupole_coupling_size_MHz": 0.18, "highest_NQR_line_MHz": 0.136}, "H3": {"Vzz_1e21_V_per_m2": 2.78, "asymmetry": 0.08, "isotope": "2H", "quadrupole_coupling_size_MHz": 0.192, "highest_NQR_line_MHz": 0.148}, "H4": {"Vzz_1e21_V_per_m2": 2.9, "asymmetry": 0.06, "isotope": "2H", "quadrupole_coupling_size_MHz": 0.2, "highest_NQR_line_MHz": 0.153}, "H5": {"Vzz_1e21_V_per_m2": 2.75, "asymmetry": 0.03, "isotope": "2H", "quadrupole_coupling_size_MHz": 0.19, "highest_NQR_line_MHz": 0.144}, "H6": {"Vzz_1e21_V_per_m2": 2.64, "asymmetry": 0.03, "isotope": "2H", "quadrupole_coupling_size_MHz": 0.182, "highest_NQR_line_MHz": 0.138}, "H7": {"Vzz_1e21_V_per_m2": 2.69, "asymmetry": 0.03, "isotope": "2H", "quadrupole_coupling_size_MHz": 0.186, "highest_NQR_line_MHz": 0.141}, "H8": {"Vzz_1e21_V_per_m2": 2.67, "asymmetry": 0.03, "isotope": "2H", "quadrupole_coupling_size_MHz": 0.184, "highest_NQR_line_MHz": 0.14}, "H9": {"Vzz_1e21_V_per_m2": 2.86, "asymmetry": 0.07, "isotope": "2H", "quadrupole_coupling_size_MHz": 0.198, "highest_NQR_line_MHz": 0.152}, "H10": {"Vzz_1e21_V_per_m2": 2.93, "asymmetry": 0.06, "isotope": "2H", "quadrupole_coupling_size_MHz": 0.202, "highest_NQR_line_MHz": 0.155}, "O1": {"Vzz_1e21_V_per_m2": 15.5, "asymmetry": 0.45, "Vzz_axis": "at 34° to its shortest bond (to C)", "isotope": "17O", "quadrupole_coupling_size_MHz": 9.61, "highest_NQR_line_MHz": 2.78}, "O2": {"Vzz_1e21_V_per_m2": -15.8, "asymmetry": 0.04, "Vzz_axis": "at 90° to its shortest bond (to C)", "isotope": "17O", "quadrupole_coupling_size_MHz": 9.79, "highest_NQR_line_MHz": 2.94}}}, "ground_state": {"method": "r²SCAN+rVV10", "program": "dft", "energy_above_hull_meV_per_atom": 189, "magnetic_order": "none"}, "notes_on_the_results": {"notes": ["By Löwdin's projections, O1's p orbital along the axis of Vzz holds 1.27 electrons, and the two across it 1.70 each on average; O2's p orbital along the axis of Vzz holds 1.84 electrons, and the two across it 1.47 each on average. These counts move charge from anions to cations, so they compare only between sites with like neighbours, and to about 0.03 electron. In our tests such counts followed large changes of a gradient, but not always those of about 10%.", "Where the asymmetry is near 1, Vzz's sign and axis say little.", "The remaining notes are on the crystal's structure and ground state.", "Its volume ends 7% smaller than in the measured structure from which it began. The calculation leaves out thermal and zero-point expansion."]}, "run_times": {"this_property": ["r²SCAN+rVV10 single point with electric field gradients (48 atoms, 96 k-points): 15 s on 16 vCPUs (AMD EPYC).", "r²SCAN+rVV10 single point (48 atoms, 96 k-points): 24 s on 16 vCPUs (AMD EPYC).", "Together these used 10 vCPU-minutes."]}}